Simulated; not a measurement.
{"formula": "Sr8Ga2O", "space_group": "C2/m", "property": "magnetic moments under pressure", "method": {"name": "r²SCAN+rVV10, from cells of slightly less and more volume with the shape and atoms relaxed, at 0 K", "program": "dft", "known_error": "In our tests of r²SCAN on three strongly magnetic metals, the net moment's fall with pressure was within 12% of the measured one in two of them, but three times too small in YFe₂, and in 29 crystals whose d ln m/d ln V was 1 or more, another meta-GGA found no magnetic order in half, and typically differed by a factor of two in the rest."}, "notes": ["Its molecules, chains or layers are only weakly bound to one another, so the modulus, and any slope per GPa, is rough.", "The remaining notes are on the crystal's structure and ground state.", "r²SCAN+rVV10 can give a metal moments that are too large, or that the real one lacks, and can choose the wrong order."], "caution": "Some of these results are doubtful; see the notes after them.", "values": {"log_moment_slope_with_log_volume": -0.39, "hydrostatic_bulk_modulus_GPa": 19.2}, "structure": {"cell": {"a": 30.384, "b": 4.316, "c": 6.597, "beta": 97.62}, "sites": [["Sr", "4i", 0.0664, 0, 0.2638], ["Sr", "4i", 0.1613, 0, 0.8154], ["Sr", "4i", 0.3, 0, 0.6656], ["Sr", "4i", 0.4637, 0, 0.2022], ["Ga", "4i", 0.2579, 0, 0.112], ["O", "2a", 0, 0, 0]], "relaxed_in": "r²SCAN+rVV10", "starting_structure": "a calculated one from the Alexandria database"}, "ground_state": {"method": "r²SCAN+rVV10", "program": "dft", "energy_above_hull_meV_per_atom": 95, "magnetic_order": "ferrimagnetic", "kind_of_order_is_decided_in_this_method": false}, "notes_on_the_results": {"notes": ["With 2% less and more volume (steps of 0.02 in ln V), and the shape and atoms relaxed, in the same magnetic order, the pressure changes by +0.40 and −0.37 GPa, which is a bulk modulus of 19.2 GPa. Each 1% of volume changes a by 0.30%, b by 0.31% and c by 0.39%, and the angles too.", "The integral of the spin density's size, which is 0.35 μB per atom, changes by +0.69% when squeezed and by −0.88% when stretched, so d ln m/d ln V is −0.39. The net moment changes by −0.032 and +0.022 μB per formula unit.", "Its elastic constants didn't settle whether the structure is mechanically stable, and these results are for it with its symmetry kept.", "The remaining notes are on the crystal's structure and ground state.", "The magnetic order is undecided, since the lowest states are too close to rank with confidence.", "In its magnetic order, a distortion shifts atoms by up to 0.03 Å, which is averaged out in the structure that is given."]}, "run_times": {"this_property": ["r²SCAN+rVV10 relaxation in a fixed cell, 7 runs (11 atoms, 288 k-points, spin-polarised): from 1.8 min (1 step) to 5.5 min (4 steps) on 16 vCPUs (AMD EPYC), summing to 30 min."]}}